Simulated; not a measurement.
{"formula": "LiMnFeF6", "space_group": "P321", "property": "barrier to an ion's migration", "of": {"ion": "Li", "charge": 1, "mechanism": "interstitial", "path": "the easiest"}, "method": {"name": "HSE06 in a supercell, on paths from nudged elastic bands in the learned potential PET-OMat", "program": "The DFT code, with UPET 0.3.1 and ASE 3.30 for the paths", "known_error": "In our tests on 21 barriers of charged defects in insulators, nearly all of them vacancies, HSE06 missed the measured one by 0.16 eV on average and was too low in 17, where r²SCAN missed by 0.13 eV; none of those tests was on a magnet."}, "notes": ["The barrier is the least energy, above the lowest form of one isolated interstitial, at which the hops that were found join into an endless path. The energy to make the interstitial, its binding to other defects, and zero-point motion are left out.", "The potential's own figures, the hops' lengths and the size corrections come from structures that the learned potential PET-OMat relaxed and DFT didn't. The potential was trained on PBE, and has no notion of charge.", "Each energy has its own size correction, for the strain between the defect and its periodic copies, which the potential finds in a cell of 324 atoms.", "HSE06 samples the supercell's whole zone with one special k-point.", "To the potential this lattice is squeezed, with a mean pressure of 3.6 GPa, which can shift its own values. PET-OMat learned the oxides and fluorides of Fe and Mn with a Hubbard U. PET-OMat takes no spins as input, and learned mostly from parallel ones.", "The search follows a limited number of forms and hops, and can miss a lower path.", "Fixed settings of the search for hops, unless a run says otherwise: BFGS relaxes the defect's forms to 0.015 eV/Å or for 150 steps, whichever comes first. Each hop is first relaxed halfway along, in up to 5 of the roomiest ways past the atoms in between. Only hops that may bear on a barrier, and a few more, get a band, by one of those ways. Another way gets one only if its middle lies below that band's top, so a lower way can be missed. A band starts with 5 to 9 images between its ends, and has springs of 1 eV/Å² and the improved tangent. FIRE moves it to 0.3 eV/Å or for 25 steps, and then, with its top image climbing and looser limits for the others, to 0.04 eV/Å or for 80 steps. A band that passes a resting place is split there. A top image that hasn't settled is then moved on its own, by BFGS. A hop is given up if its ends relax to other places, if over 0.12 eV/Å is left on its top image, or if an atom jumps over 2.2 Å between images. In a larger cell BFGS relaxes each form and saddle to 0.01 eV/Å or for 110 steps, with a saddle kept from moving along its unstable mode, or along its band if none is found. It counts as lost there if its fastest atom's distance to one of its 4 nearest neighbours changes by over 0.3 Å. Any band still running 120 minutes into the search is stopped, and so is any relaxation at 180 minutes.", "Fixed settings of the denser bands in PET-OMat: up to 12 hops that still have no saddle, and may decide the easiest path or the barrier that was asked for, get such bands from two starts, and keep the lower. Those have 7 to 35 images between their ends, whatever number the run has set, and springs of 5 eV/Å². FIRE moves them whole for up to 250 steps, and only then do their top images climb, by BFGS. They are given up 220 minutes into the search, and in this potential the search's other two limits on time are 180 minutes longer than usual.", "Fixed settings of DFT's correction of a hop: it takes up to 10 quasi-Newton steps, which start from the potential's force constants and move no atom over 0.2 Å. They end once the next is predicted to change the energy by under 0.02 eV, or 0.06 after the last that is allowed, and that change is added. A saddle whose first forces reach 0.15 eV/Å (rms) is also tested by a step off it, if any step is left. HSE06 takes its own such steps after the semilocal functional's, from that one's geometry and force constants wherever it has settled the cell.", "The remaining notes are on the crystal's structure and ground state.", "In our tests on five chlorides and bromides, the gap in r²SCAN with a U was up to 1.5 eV too narrow. We have tested no fluoride, whose gap may be several eV too narrow.", "r²SCAN+U can choose the wrong magnetic order, or give one to a crystal that really has none."], "caution": "The crystal's structure or ground state is in some doubt; see the notes after the results.", "values": {"barrier_eV": 0.19, "path_crosses_the_crystal": "along c", "hops_calculated_in_DFT": [{"between": "form A and form A", "atoms_move_in_step": false, "atoms_move_by_Å": [2.39, 2.39], "saddle_above_the_lowest_form_eV": 0.19}], "neighbours_of_the_ion_that_moves_farthest": {"at_the_limiting_saddle": "3 F at 1.77 to 1.81 Å", "nearest_other_atom_there": "F at 2.36 Å", "nearest_F_there_had_they_not_moved": "1.67 to 1.81 Å", "nearest_F_when_it_is_on_its_lattice_site": "6 at 1.97 to 2.15 Å"}, "size_correction_in_the_barrier_eV": -0.08, "by_the_learned_potential_alone": {"barrier_eV": 0.27, "energies_along_the_limiting_hop_without_size_correction_eV": [0.0, 0.17, 0.36, 0.32, 0.29, 0.32, 0.35, 0.17, 0.0], "limiting_hop_bows_by_Å": 0.1}}, "structure": {"cell": {"a": 8.715, "c": 4.721}, "sites": [["Li", "3e", 0.2959, 0, 0], ["Mn", "3f", 0.6367, 0, 0.5], ["Fe", "1b", 0, 0, 0.5], ["Fe", "2d", "1/3", "2/3", 0.9997], ["F", "6g", 0.0993, 0.8849, 0.7271], ["F", "6g", 0.1213, 0.5415, 0.7697], ["F", "6g", 0.2213, 0.7689, 0.2265]], "relaxed_in": "r²SCAN+U (U = 1.7 eV on Mn and 2.5 eV on Fe)", "starting_structure": "a calculated one from the Materials Project"}, "ground_state": {"method": "r²SCAN+U", "program": "dft", "energy_above_hull_meV_per_atom": 12, "magnetic_order": "ferrimagnetic"}, "notes_on_the_results": {"notes": ["The supercell has 54 atoms and repeats every 8.7 Å, with the crystal's lattice held. The interstitial is made by adding Li⁺, against a uniform background charge, so no polaron goes with it. The lattice is r²SCAN+U's, and HSE06's own could give another barrier. The potential has no notion of charge, so its own energies may be those of another charge.", "As the potential relaxes it, without DFT, the interstitial can rest in several forms. Form A is at (0.00, 0.34, 0.50), with 6 F at 1.94 to 2.04 Å, 3 Mn at 2.79 to 3.15 Å, 1 Fe at 2.90 Å and 2 Li at 2.64 Å. Form B, which is 0.32 eV higher, is at (0.00, 0.00, 0.00), with 6 F at 1.98 Å, 2 Fe at 2.58 Å and 3 Li at 2.73 Å. Form C, which is 0.35 eV higher, is at (0.31, 0.31, 0.00), with 6 F at 1.89 to 2.14 Å, 2 Mn at 2.66 Å and 2 Li at 2.78 Å. Form D, which is 0.63 eV higher, is at (0.33, 0.67, 0.50), with 6 F at 1.97 Å and 2 Fe at 2.52 to 2.55 Å.", "In the potential, and before any correction for the cell's size, the limiting hop has a resting place on the way, 0.07 eV below the saddle.", "For comparison, r²SCAN+U by the DFT code puts the limiting saddle 0.22 eV above the same form of the interstitial, with the same correction for the cell's size, where HSE06 has 0.19.", "The supercell's net moment is 0.0 μB with the interstitial at rest, and 0.0 at the saddle. Each was started from one pattern of spins, and other states of the spins or orbitals, which weren't searched, could shift the barrier.", "On the interstitial as r²SCAN+U had relaxed it, HSE06 found forces of 0.11 eV/Å (rms), and took 1 step, which moved atoms by up to 0.03 Å. On the saddle as r²SCAN+U had relaxed it, HSE06 found forces of 0.13 eV/Å (rms), and took 3 steps, which moved atoms by up to 0.04 Å.", "Of 27 candidate hops, the potential has a finished band for 19. The search dropped 2 of the 27 beforehand, for lying over about 5 eV halfway or for sliding to another resting place. With no correction for the cell's size, it has the limiting hop's top at 0.36 eV. The lowest hops that this calculation left to the potential are one from form A to form B, of 3.77 Å, with its top at 0.70 eV; one from form A to form B, in which 2 atoms move, but not in step, by 2.58 and 2.39 Å, at 0.71 eV; one from form B to form C, of 2.69 Å along a, at 0.73 eV. Those with no finished band include one from form C to form D, in which 2 atoms move, by 3.90 and 2.63 Å, whose roughly relaxed middle lies at 0.46 eV (though its saddle is probably over 0.58).", "In the supercell the potential has 0.36 eV for the saddle that limits its own easiest path, and on the same structures, with no atom moved, a second potential, MACE-MPA-0, has 0.41 eV.", "The remaining notes are on the crystal's structure and ground state.", "The crystal lies 12 meV per atom above another structure of this formula, one from the Materials Project in space group P321 too but with its atoms arranged differently."]}, "run_times": {"this_property": ["PBEsol+U single point (27 atoms, 9 k-points, spin-polarised): 17 s on 4 vCPUs (Intel Xeon).", "HSE06 single point, 8 runs (spin-polarised): from 17 s (27 atoms, 9 k-points) to 98 s (55 atoms, 1 k-point, charged cell) on 16 vCPUs, summing to 8.2 min.", "r²SCAN+U single point, 9 runs (spin-polarised): from 23 s (27 atoms, 9 k-points) to 35 s (55 atoms, 1 k-point, charged cell) on 4 vCPUs (Intel Xeon), summing to 4.2 min.", "The learned potential PET-OMat, relaxations and nudged elastic bands for an interstitial's hops, then single points of the smaller cell in MACE-MPA-0 (55 atoms, at least 19 paths, minima and saddles relaxed again with 325 atoms): 36 min on 16 vCPUs (Intel Xeon).", "The learned potential PET-OMat, finite-difference Hessian to precondition DFT's steps, 2 runs (55 atoms): 26 to 27 s each on 4 vCPUs (Intel Xeon).", "Together these used 12 vCPU-hours."]}}